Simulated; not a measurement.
{"formula": "Ba3Er2Cu2PtO10", "space_group": "C2/m", "property": "lattice thermal conductivity", "of": {"temperature_K": 600}, "method": {"name": "the phonons' Boltzmann equation with three-phonon, four-phonon and isotope scattering but none by spins, and wave-like tunnelling between branches, on forces from r²SCAN", "program": "Our DFT code, phono3py 4.13 and FourPhonon 1.3, with our own scripts for the force constants", "known_error": "In our test of r²SCAN near 300 K on 7 crystals with such strongly damped phonons, it was typically a factor of 1.4 from the measured value, and mostly too low. None of those was a metal or a magnet, or held hydrogen."}, "notes": ["The crystal is taken as perfectly ordered, and any mixing of its elements on one kind of site, as in a solid solution, would usually lower the conductivity, and greatly if their masses differ widely.", "The conductivity is a mean over directions, for the perfect lattice as it is at 0 K, whether or not that survives to this temperature.", "The force constants were fitted to the forces in 78 randomly displaced supercells, with Born charges found by perturbation theory in our DFT code with PBEsol+U, on the crystal as relaxed in that, with a U of 7 eV on Cu.", "The forces are those of the antiferromagnetic state that was calculated, at 0 K. Heat that the spins carry is left out, and so is their scattering of phonons. That scattering would lower the lattice's part, above all where the spins are disordered. In our test at 300 K, MnF₂, MnO and MnTe, and NiO and Fe₂O₃ with a U, came out at 0.7 to 1.4 times their measured conductivities, but Cr₂O₃ at 3.4 times.", "The strongest bonds set the cubic forces' share, which says little of a loosely held atom.", "The carriers' medians are weighted by the heat that each mode carries, and that of the free path needn't be the product of the other two. These medians follow whichever modes still carry the heat, so more scattering can raise them.", "Branches are counted from the lowest at each wavevector.", "The phonons' mesh has 378 wavevectors, and a listed mode's share of the heat is that of all its equivalent wavevectors together. The modes nearest Γ also stand for the longer waves that the mesh misses, so their shares, and those of the lowest frequencies, depend on the mesh.", "Tunnelling between branches is in the conductivity, and is left out of the shares of the heat and of the medians.", "The 4f levels of Er, which scatter phonons and hold heat in a real crystal, are left out.", "An element's sites are numbered in the order in which the structure lists them.", "The heat capacity and the diffusivity too are the vibrations' alone.", "Wavevectors q are in the reciprocal axes of the conventional cell.", "Our tests of these vibrations against measurement had no crystal with a partly filled 4f shell in the core.", "The values leave out spin–orbit coupling.", "The remaining notes are on the crystal's structure and ground state.", "Er is calculated as trivalent, with its 4f electrons held in the core, so their moment and levels are left out. Its PAW file is pslibrary's, regenerated with an added f projector that was set by agreement with VASP.", "The ground state's values with spin–orbit coupling are our DFT code's without it, plus the changes that VASP finds in r²SCAN, since our DFT code can't add it with our PAW files that hold 4f electrons in the core.", "r²SCAN can choose the wrong magnetic order, or give one to a crystal that really has none."], "caution": "Some of these results are doubtful; see the notes after them.", "values": {"conductivity_W_per_m_K": 2.1, "conductivity_by_axis_W_per_m_K": {"a": 2.0, "b": 2.3, "c": 2.1}, "principal_conductivities_W_per_m_K": [1.8, 2.3, 2.3], "isotopically_pure_conductivity_W_per_m_K": 2.1, "conductivity_in_100_nm_grains_W_per_m_K": 1.7, "conductivity_by_axis_within_one_100_nm_grain_W_per_m_K": {"a": 1.8, "b": 1.9, "c": 1.7}, "frequency_below_which_heat_is_carried_in_100_nm_grains_cm-1": {"50%": 56, "90%": 289}, "percent_of_heat_by_the_lowest_three_branches_in_100_nm_grains": 59, "lattice_thermal_diffusivity_mm2_per_s": 0.76, "isochoric_heat_capacity_MJ_per_m3_K": 2.77, "heat_carriers": {"median_free_path_nm": 17, "median_speed_km_per_s": 2.4, "median_lifetime_ps": 5.5, "percent_of_heat_capacity_that_carries_half_the_heat": 0.58}, "frequency_below_which_heat_is_carried_cm-1": {"50%": 49, "90%": 184}, "percent_of_heat_by_frequency_cm-1": {"0 to 50": 51, "50 to 100": 27, "100 to 150": 10, "150 to 200": 3, "200 to 250": 1, "250 to 300": 1, "300 to 350": 2, "350 to 400": 1, "over 400": 4}, "percent_of_heat_by_branch": {"1": 20, "2": 25, "3": 22, "4": 4, "5": 2, "6": 2, "7 to 54": 24}, "modes_that_carry_the_most_heat": [{"branch": 3, "at": "q = (0, 1/9, 0)", "equivalent_wavevectors": 2, "frequency_cm-1": 33, "speed_km_per_s": 5.0, "lifetime_ps": 20, "percent_of_heat": 4.0}, {"branch": 3, "at": "q = (0, 0, 1/7)", "equivalent_wavevectors": 2, "frequency_cm-1": 30, "speed_km_per_s": 4.3, "lifetime_ps": 22, "percent_of_heat": 3.4}, {"branch": 3, "at": "q = (0, 1/9, 1/7)", "equivalent_wavevectors": 4, "frequency_cm-1": 43, "speed_km_per_s": 4.5, "lifetime_ps": 9.6, "percent_of_heat": 2.9}, {"branch": 2, "at": "q = (0, 0, 1/7)", "equivalent_wavevectors": 2, "frequency_cm-1": 19, "speed_km_per_s": 3.0, "lifetime_ps": 34, "percent_of_heat": 2.5}, {"branch": 2, "at": "q = (0, 1/9, 1/7)", "equivalent_wavevectors": 4, "frequency_cm-1": 26, "speed_km_per_s": 2.7, "lifetime_ps": 21, "percent_of_heat": 2.2}, {"branch": 3, "at": "q = (1/3, 0, −1/7)", "equivalent_wavevectors": 2, "frequency_cm-1": 56, "speed_km_per_s": 5.2, "lifetime_ps": 7.2, "percent_of_heat": 2.1}, {"branch": 3, "at": "q = (1/3, 0, 0)", "equivalent_wavevectors": 2, "frequency_cm-1": 48, "speed_km_per_s": 5.0, "lifetime_ps": 7.2, "percent_of_heat": 2.1}, {"branch": 3, "at": "q = (1/3, 1/9, −1/7)", "equivalent_wavevectors": 4, "frequency_cm-1": 60, "speed_km_per_s": 4.6, "lifetime_ps": 5.5, "percent_of_heat": 2.0}], "heat_capacity_weighted_anharmonic_linewidth_percent_of_frequency": 4.9, "cubic_forces_at_classical_thermal_displacements_percent_of_harmonic": 22, "four_phonon_percent_of_heat_carrying_phonons_scattering": 11, "tunnelling_percent_of_conductivity": 22}, "structure": {"cell": {"a": 12.417, "b": 5.8, "c": 7.363, "beta": 105.68}, "sites": [["Ba", "2a", 0, 0, 0], ["Ba", "4i", 0.1528, 0, 0.5397], ["Er", "4i", 0.3107, 0, 0.1255], ["Cu", "4i", 0.4104, 0, 0.8004], ["Pt", "2d", 0, 0.5, 0.5], ["O", "4i", 0.3326, 0, 0.4491], ["O", "8j", 0.0183, 0.281, 0.7206], ["O", "8j", 0.184, 0.2714, 0.1262]], "relaxed_in": "r²SCAN", "starting_structure": "a calculated one from the Materials Project"}, "ground_state": {"method": "r²SCAN", "program": "our DFT code", "energy_above_hull_meV_per_atom": 0, "magnetic_order_without_4f_moments": "antiferromagnetic"}, "notes_on_the_results": {"notes": ["The direction of the lowest principal value lies 34° from the normal to b and c.", "The conductivity would be 10% higher without four-phonon scattering, and unchanged in the relaxation-time approximation.", "Our own correction for the longest sound waves, which phono3py's mesh samples poorly, gives 12% of the conductivity.", "The grains' walls are taken to scatter every phonon. The conductivity in grains includes 0.45 W/(m K) of tunnelling, which was calculated again with the walls' scattering added to the modes' widths. The values by axis within one grain include tunnelling.", "Tunnelling isn't calculated again for the mean values without four-phonon scattering and with one isotope of each element, but is held at 0.45 W/(m K).", "By the fitted force constants, the lowest optical mode at Γ is 68 cm⁻¹, moving the atoms mostly along c, with 99% of its kinetic energy on Ba (99% on Ba2); and the lowest mode of the waves that double the cell, at q = (1, 0, 1/2), is 53 cm⁻¹, with 47% of its kinetic energy on Ba (47% on Ba2), 28% on Er, 13% on Pt and 10% on O. A mode can be low because its atoms are heavy, so these shares needn't show which atom is held most loosely.", "At 600 K its phonons are strongly damped. Heat then also shifts their frequencies, which is left out, and can change the value by a third or more.", "A separate calculation of its harmonic spectrum, by frozen waves, found no imaginary mode at its own wavevectors.", "The remaining notes are on the crystal's structure and ground state.", "Without a U, the gap in r²SCAN of a compound with moments on an open d shell can be several times too narrow."]}, "run_times": {"this_property": ["Drawing of randomly displaced supercells: 2 s on 4 vCPUs (AMD EPYC).", "Our DFT code, r²SCAN single point, 82 runs (spin-polarised): from 16 s (54 atoms, 6 k-points) to 1.8 min (90 atoms, 12 k-points) on 16 vCPUs (AMD EPYC), summing to 52 min.", "Our DFT code, PBEsol+U single point, 4 runs (18 atoms, spin-polarised): from 28 s (30 k-points, light settings) to 58 s (36 k-points) on 4 vCPUs (AMD EPYC), summing to 3.0 min.", "Our DFT code, PBEsol+U single point (18 atoms, 180 k-points, spin-polarised): 57 s on 16 vCPUs (AMD EPYC).", "Our DFT code, PBEsol+U search for the lowest filling of the orbitals, 2 runs (18 atoms, 15 k-points, spin-polarised, light settings): 21 to 23 s each on 4 vCPUs (AMD EPYC).", "Our DFT code, PBEsol+U relaxation (18 atoms, 36 k-points, spin-polarised, 8 steps): 85 s on 16 vCPUs (AMD EPYC).", "Our DFT code, PBEsol+U single point with band energies, 2 runs (18 atoms, 180 k-points, spin-polarised): 66 s (bands at 30 k-points) and 1.9 min (bands at 107 k-points) on 16 vCPUs (AMD EPYC).", "Our DFT code, PBEsol+U DFPT permittivity and Born charges with their ground state (18 atoms, 96 k-points, 384-point k-mesh for the field's response in a reduced basis, spin-polarised): 7.6 min on 16 vCPUs (AMD EPYC).", "phono3py and FourPhonon, phonon Boltzmann transport with three-phonon scattering and randomly sampled four-phonon processes, after a fit of force constants to given forces (18 atoms, 378 three-phonon q-points): 8.4 min on 16 vCPUs (AMD EPYC).", "Together these used 20 vCPU-hours."]}}